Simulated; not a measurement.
{"formula": "DyCrO3", "space_group": "Pnma", "property": "magnetic ground state among collinear orders", "method": {"name": "r²SCAN+U (U = 1 eV on Cr)", "program": "our DFT code", "known_error": "On oxides and halides with a U in our tests, it told rightly whether a magnet has a net moment or is an antiferromagnet in 158 of 184, missed measured ordered moments by 0.3 μB on average, and gave an order to 10 of 11 that really have none. Its competing phases and elements may have used one too. Put on one zero, their energies agreed within 0.13 meV per atom in nine of ten, but about one magnetic run in fifty ended in another state."}, "notes": ["The moments are spins alone, and a site's is that within a sphere whose radius is about 0.4 of its atom's shortest bond.", "Dy is calculated as trivalent, with its 4f electrons held in the core, so their moment and levels are left out. Its PAW file is pslibrary's, regenerated with an added f projector that was set by agreement with VASP.", "In our tests on oxides, the gap in r²SCAN with a U missed measured ones by 0.5 eV on average, and was about as often too wide as too narrow."], "caution": "Some of these results are doubtful; see the notes after them.", "structure": {"cell": {"a": 5.53, "b": 7.538, "c": 5.234}, "sites": [["Dy", "4c", 0.068, 0.25, 0.4815], ["Cr", "4a", 0, 0, 0], ["O", "4c", 0.4645, 0.25, 0.6069], ["O", "8d", 0.1983, 0.5546, 0.6935]], "relaxed_in": "r²SCAN+U (U = 1 eV on Cr)", "starting_structure": "a measured one from the Crystallography Open Database"}, "values": {"magnetic_order_without_4f_moments": "antiferromagnetic", "kind_of_order_is_decided_in_this_method": true, "net_moment_without_4f_moments_μB_per_formula_unit": 0.0, "site_moments_without_4f_moments_μB": {"Cr": [2.37, -2.37]}, "list_of_orders": [{"order": "the ground state's order (spins opposed in all of the Cr–Cr pairs at 3.77 Å, all at 3.81 Å and none at 5.24 Å)", "energy_meV_per_magnetic_atom": -24}, {"order": "spins opposed in half of the Cr–Cr pairs at 3.77 Å, all at 3.81 Å and none at 5.24 Å", "energy_meV_per_magnetic_atom": -21}, {"order": "spins opposed in none of the Cr–Cr pairs at 3.77 Å, all at 3.81 Å and none at 5.24 Å", "energy_meV_per_magnetic_atom": -18.0}, {"order": "spins opposed in all of the Cr–Cr pairs at 3.77 Å, half at 3.81 Å and all at 5.24 Å", "energy_meV_per_magnetic_atom": -15.9}, {"order": "parallel spins", "energy_meV_per_magnetic_atom": 0}]}, "measured": ["The measured magnetic order of its Cr atoms is antiferromagnetic, in a G-type pattern, at low temperature (quoted by McDannald et al., Physical Review B, 2016).", "A real order can be non-collinear, or repeat over a longer distance than any of the few arrangements that are calculated."], "ground_state": {"method": "r²SCAN+U", "program": "our DFT code", "energy_above_hull_meV_per_atom": 0}, "notes_on_the_results": {"notes": ["By their coarse meshes of k-points, the list's energies can be several meV off.", "Learned potentials relaxed some other structures of this formula and put them higher, and DFT didn't calculate them, so one may still be lower.", "Spins are opposed in all of the Cr–Cr pairs at 3.77 Å and in all at 3.81 Å. The spins form alternating (110) layers, 2.2 Å apart. The pairs that O bridges at over 140° are Cr–O–Cr at 3.77 Å (145°) and 3.81 Å (146°), all opposed.", "This is the lowest state found from 18 collinear starts. The list's distances and energies, per Cr, are from rougher runs with fewer k-points, on the structure relaxed from parallel spins. With the two compared states relaxed and with the full k-points, this state lies 25 meV per Cr below parallel spins. The list leaves out further states, from −15.6 up."]}}